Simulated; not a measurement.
{"formula": "HgSe", "space_group": "F-43m", "property": "sound speeds, the Debye temperature, and rough estimates of the thermal conductivity", "method": {"name": "Christoffel's equation for sound, starting from the crystal as relaxed in optB88-vdW", "program": "VASP 6.6.1", "run_in": "optB88-vdW", "by_quantity": ["Debye temperature, longitudinal speed of sound, transverse speed of sound: optB88-vdW, from the elastic constants"], "in_general": "The elastic constants, from strained cells in the ground state's own method, give the speeds and the Debye temperature. Cahill's model gives the conductivity of a glass, and Slack's formula a rough one for the crystal, with no scattering calculated and the anharmonicity guessed from Poisson's ratio. In our test on 51 measured crystals, with r²SCAN's elastic constants, Slack's was typically off by a factor of 2.6, either way. The ground state's own program gives the stresses. Our own scripts fit the elastic constants to them, and apply the published formulas."}, "values": {"longitudinal_sound_speed_of_a_polycrystal_in_km/s": 2.8, "shear_sound_speed_of_a_polycrystal_in_km/s": 1.22, "Debye_mean_of_the_sound_speeds_in_km/s": 1.36, "highest_sound_speed_in_any_direction_in_km/s": 3.01, "lowest_sound_speed_in_any_direction_in_km/s": 0.86, "acoustic_impedance_of_a_polycrystal_in_MRayl": 21.3, "Debye_temperature_from_the_elastic_constants_in_K": 129, "least_lattice_thermal_conductivity_at_300_K_by_Cahill's_model_in_W/(m_K)": 0.29, "lattice_thermal_conductivity_at_300_K_by_Slack's_formula_in_W/(m_K)": null}, "structure": {"cell": {"a": 6.247}, "sites": [["Hg", "4a", 0, 0, 0], ["Se", "4c", 0.25, 0.25, 0.25]], "relaxed_in": "optB88-vdW", "starting_structure": "a measured one from the Crystallography Open Database"}, "notes_on_the_results": {"notes": ["Sound, from the elastic constants by VASP's optB88-vdW: in a polycrystal 2.80 km/s lengthwise and 1.22 in shear, from a bulk modulus of 44.7 GPa, a shear modulus of 11.4 GPa and a density of 7.62 g/cm³. Its acoustic impedance is 21.3 MRayl.", "The three waves' speeds in km/s are 2.62, 1.54 and 1.54 along a. Over all directions they range from 0.86 to 3.01.", "Debye temperature: 129 K, from a mean speed of 1.36 km/s, which is over the single crystal's directions and weights the slowest waves most.", "Cahill's model gives 0.29 W/(m K) at 300 K for the conductivity that its lattice would have as a glass, which is roughly the least that it could have.", "In optB88-vdW it is a metal, whose electrons carry and scatter heat, so Slack's estimate is left out."]}, "run_times": {"this_calculation": ["The learned potential PET-OMat, finite-difference Hessian to precondition DFT's relaxation, 2 runs (2 atoms): 8 s each on 4 vCPUs (AMD EPYC).", "VASP, optB88-vdW relaxation in a fixed cell for the elastic constants, 2 runs (2 atoms, 19×19×19 k-mesh, 3 steps): 4.2 to 8.7 min each on 16 vCPUs (AMD EPYC).", "Together these used 3.5 vCPU-hours."]}}